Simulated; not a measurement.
{"formula": "Ta4Nb2Sn3C3", "space_group": "C2/c", "property": "relaxed structure and formation energy", "method": {"name": "r²SCAN", "program": "dft", "known_error": "On alloys and other crystals with few anions or none in our tests, it missed measured formation enthalpies by 0.05 eV per atom and volumes by 1.5% on average. Its competing phases and elements may have used any of our builds. Put on one zero, their energies agreed within 0.13 meV per atom in nine of ten, but about one magnetic run in fifty ended in another state."}, "notes": ["A learned potential took the relaxation's first steps, and DFT finished it. No distortion of lower symmetry was looked for, except any that an order of spins or orbitals brings, so the crystal may be unstable against one.", "The values with spin–orbit coupling rest on a further run, with no atom moved. All the others leave it out.", "The hull is built from a list of measured and predicted phases of these elements, in the same method. Most of those were relaxed by a learned potential and then loosely by DFT, which in a few left the potential's cell as it was.", "In our tests the cohesive energies of 22 transition metals missed by 0.4 eV per atom on average, and a compound carries its elements' errors in proportion.", "The states at the Fermi level are averaged over about 0.1 eV.", "A label such as Ta1 counts that element's sites, in the structure's order.", "Our list of phases has no other structure of this formula, so none was compared.", "r²SCAN puts grey tin, the reference for Sn, about 0.1 eV per atom too far below white tin, the metal (against the real difference in Mehl et al., arXiv:2010.07168). So a metal's formation energy can be about 0.1 eV too high for each Sn atom, as our fit to measured intermetallics also finds, with a wide scatter. That changes its energy above the hull only where elemental Sn is a competing phase."], "structure": {"cell": {"a": 9.776, "b": 5.646, "c": 14.08, "beta": 103.37}, "sites": [["Ta", "8f", 0.1105, 0.088, 0.0819], ["Ta", "8f", 0.2251, 0.0809, 0.418], ["Nb", "8f", 0.0529, 0.4191, 0.9162], ["Sn", "4e", 0, 0.9181, 0.25], ["Sn", "8f", 0.1677, 0.4158, 0.2509], ["C", "4c", 0.25, 0.25, 0], ["C", "8f", 0.0856, 0.2436, 0.5]], "relaxed_in": "r²SCAN", "before_relaxation": {"source": "a calculated one from the Open Quantum Materials Database", "space_group": "C2/c", "cell": {"a": 9.802, "b": 5.656, "c": 14.226, "beta": 103.31}, "sites": [["Ta", "8f", 0.1107, 0.0882, 0.0819], ["Ta", "8f", 0.2249, 0.0811, 0.418], ["Nb", "8f", 0.0528, 0.4188, 0.916], ["Sn", "4e", 0, 0.9195, 0.25], ["Sn", "8f", 0.1677, 0.4175, 0.2509], ["C", "4c", 0.25, 0.25, 0], ["C", "8f", 0.0856, 0.2437, 0.5]]}}, "values": {"formation_energy_eV_per_atom": -0.421, "energy_above_hull_meV_per_atom": 90, "cohesive_energy_eV_per_atom": 6.86, "band_gap_eV": 0.0, "states_at_fermi_level_per_eV_per_atom": 0.36, "unenhanced_sommerfeld_coefficient_mJ_per_K2_per_mol_of_atoms": 0.86, "density_g_per_cm3": 11.44, "volume_Å3_per_atom": 15.75, "magnetic_order": "none", "formation_energy_with_spin_orbit_eV_per_atom": -0.422, "band_gap_with_spin_orbit_eV": 0.0, "states_at_fermi_level_with_spin_orbit_per_eV_per_atom": 0.36, "dimensions_of_bonding": 3, "is_polar": false, "nearest_neighbours_Å": {"Ta–C": 2.18, "Nb–C": 2.22, "Nb–Sn": 2.95}, "neighbours": {"Ta1 and Ta2": "3 C at 2.18 Å, 4 Nb at 2.94 to 3.28 Å, 5 Ta at 2.95 to 3.28 Å and 3 Sn at 2.96 to 2.98 Å", "Nb": "3 C (2 at 2.22 and 1 at 2.23 Å), 1 Nb at 2.93 Å, 8 Ta (2 at 2.94, 2 at 3.21 and 4 at 3.28 Å) and 3 Sn (1 at 2.95, 1 at 2.96 and 1 at 2.97 Å)", "Sn1 and Sn2": "2 Nb at 2.95 to 2.97 Å, 4 Ta at 2.96 to 2.98 Å and 6 Sn at 3.25 to 3.27 Å [anticuboctahedron]", "C1 and C2": "4 Ta at 2.18 Å and 2 Nb at 2.22 to 2.23 Å [CTa₄Nb₂ octahedron, angles 83 to 98°]"}, "lowest_mixture_of_other_formulas": [{"formula": "Ta2C", "space_group": "P-3m1", "share_of_atoms": 0.5, "formation_energy_eV_per_atom": -0.698, "structure_is_from": "the Materials Project"}, {"formula": "Nb2SnC", "space_group": "P6_3/mmc", "share_of_atoms": 0.333, "formation_energy_eV_per_atom": -0.486, "structure_is_from": "the Materials Project"}, {"formula": "Sn", "share_of_atoms": 0.167}], "energy_above_that_mixture_meV_per_atom": 90}, "notes_on_the_results": {"notes": ["Through its 3 C, each Ta shares edges with 2 Ta and 1 Nb, and corners with 5 Ta (Ta–C–Ta 95 to 180°) and 4 Nb. Through its 3 C, Nb shares edges with 2 Ta and 1 Nb, and corners with 8 Ta and 1 Nb (Nb–C–Nb 180°). That count leaves out Sn.", "The formation energy is relative to bcc Ta, bcc Nb, grey Sn and graphite.", "No lower state came from starting with parallel or opposed spins."]}, "run_times": {"relaxation_and_ground_state": ["The learned potential PET-MAD, first guess at the structure, which DFT may not use (24 atoms): 11 s on 4 vCPUs (AMD EPYC).", "r²SCAN single point (24 atoms, 24 k-points, spin-polarised): 62 s on 4 vCPUs (Intel Xeon).", "r²SCAN single point, 11 runs: from 9 s (24 atoms, 100 k-points, light settings) to 82 s (48 atoms, 50 k-points, spin-polarised, light settings) on 16 vCPUs (Intel Xeon), summing to 7.3 min.", "r²SCAN relaxation, 2 runs (24 atoms): 43 s (96 k-points, 6 steps) and 78 s (243 k-points, 4 steps) on 16 vCPUs (Intel Xeon).", "r²SCAN single point with band energies (24 atoms, 144 k-points, bands at 164 k-points): 53 s on 16 vCPUs (Intel Xeon).", "r²SCAN single point with density of states (24 atoms, 50 k-points, 400-point k-mesh for the density of states): 44 s on 16 vCPUs (Intel Xeon).", "r²SCAN+SOC single point with density of states (24 atoms, 50 k-points, 400-point k-mesh for the density of states): 2.0 min on 16 vCPUs (Intel Xeon).", "Together these used 3.5 vCPU-hours."]}}